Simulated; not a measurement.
{"formula": "SrAg2IrCl8", "space_group": "P2/m", "property": "magnetic ground state among collinear orders", "method": {"name": "r²SCAN+rVV10", "program": "dft", "known_error": "On oxides and halides that come out as metals without a U in our tests, it told rightly whether a magnet has a net moment or is an antiferromagnet in 25 of 44, and gave moments to 32 of 38 that have no magnetic order. Its competing phases and elements may have used any of our builds. Put on one zero, their energies agreed within 0.13 meV per atom in nine of ten, but about one magnetic run in fifty ended in another state."}, "notes": ["The moments are spins alone, and a site's is that within a sphere whose radius is about 0.4 of its atom's shortest bond.", "A label such as Cl2 counts that element's sites, in the structure's order.", "The values with spin–orbit coupling rest on a further run, with no atom moved and the spins started along c. All the others leave it out.", "The ground state's two gaps alone don't show whether spin–orbit coupling has inverted the bands.", "Without a U, r²SCAN+rVV10 can turn an insulating oxide or halide with moments into a metal.", "r²SCAN+rVV10 can give a metal moments that are too large, or that the real one lacks, and can choose the wrong order."], "caution": "Some of these results are doubtful; see the notes after them.", "values": {"magnetic_order": "antiferromagnetic", "kind_of_order_is_decided_in_this_method": false, "net_moment_μB_per_formula_unit": 0.0, "site_moments_μB": {"Ag": [0.1, -0.1], "Ir": [0.2, -0.2], "Cl2": [0.08, -0.08]}, "with_spin_orbit": {"sizes_of_spin_moments_μB": {"Ir": 0.2}}, "without_it_on_the_same_k_points": {"sizes_of_spin_moments_μB": {"Ir": 0.2}}, "list_of_orders": [{"order": "the ground state's order (spins opposed in all of the Ir–Ir pairs at 5.88 Å and all at 7.98 Å)", "energy_meV_per_magnetic_atom": -4.0}, {"order": "spins opposed in all of the Ir–Ir pairs at 5.88 Å and none at 7.98 Å", "energy_meV_per_magnetic_atom": -2.8}, {"order": "parallel spins", "energy_meV_per_magnetic_atom": 0}, {"order": "spins opposed in none of the Ir–Ir pairs at 5.88 Å and all at 7.98 Å", "energy_meV_per_magnetic_atom": 1.0}]}, "structure": {"cell": {"a": 5.883, "b": 7.978, "c": 6.65, "beta": 112.46}, "sites": [["Ag", "2i", 0, 0.2477, 0], ["Sr", "1c", 0, 0, 0.5], ["Ir", "1f", 0, 0.5, 0.5], ["Cl", "2m", 0.2738, 0, 0.2222], ["Cl", "2n", 0.2162, 0.5, 0.2745], ["Cl", "4o", 0.264, 0.2959, 0.7258]], "relaxed_in": "r²SCAN+rVV10", "starting_structure": "a calculated one from the Alexandria database"}, "ground_state": {"method": "r²SCAN+rVV10", "program": "dft", "energy_above_hull_meV_per_atom": 41}, "notes_on_the_results": {"notes": ["By their coarse meshes of k-points, the list's energies can be several meV off.", "The magnetic order is undecided, since the lowest states are too close to rank with confidence. One of them has a net moment of 0.7 μB per formula unit, and the values are for another. Spins are parallel out to 3.89 Å, and opposed in all of the Ag–Ag pairs at 3.95 Å and in none at 4.03 Å. The spins form (110) layers 1.1 to 2.2 Å apart, three up and three down.", "This is the lowest state found from 15 collinear starts. The list's distances and energies, per Ag or Ir atom, are from rougher runs with fewer k-points, on the structure relaxed from parallel spins. With the two compared states relaxed and with the full k-points, this state lies 2.4 meV per Ag or Ir atom below parallel spins. The list leaves out the state without moments, which lies at +2.0.", "The ground state's Fermi level lies about 0.2 eV below a gap of about 2.1 eV, with 2 holes between them for every 24 atoms."]}}